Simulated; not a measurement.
{"formula": "MnTa2Se6", "space_group": "C2/m", "property": "Bader charges", "method": {"name": "r²SCAN+rVV10, with Bader's analysis of the density", "program": "our DFT code", "known_error": "In our tests on over 100 crystals, our DFT code's and VASP's mean charges of an element differed by 0.01 e in the median, and by about 0.3 e at most, in perchlorates, where our DFT code's match a calculation with all the electrons."}, "notes": ["Sites are numbered by element in the order of the structure's list, and are given only where an element's atoms differ by 0.05 e or more.", "A Bader charge is not an oxidation state: in a salt it's usually smaller, and in an alloy it also counts how the atoms share the space.", "Our own script averages the atoms' charges, and gives any maximum of the density on a bond between two like atoms of a non-metal or metalloid to those atoms.", "Electrons between the atoms, as in an electride, count as an atom's unless the density has a maximum there.", "The values leave out spin–orbit coupling.", "The remaining notes are on the crystal's structure and ground state.", "Without a U, r²SCAN+rVV10 can turn an insulating sulfide or selenide with moments into a metal, as r²SCAN did GaV₄S₈ in our tests, though most such metals had no gap in HSE06 either.", "r²SCAN+rVV10 can give a metal moments that are too large, or that the real one lacks, and can choose the wrong order."], "caution": "The crystal's structure or ground state is in some doubt; see the notes after the results.", "structure": {"cell": {"a": 13.77, "b": 3.522, "c": 8.551, "beta": 107.68}, "sites": [["Mn", "2a", 0, 0, 0], ["Ta", "4i", 0.3281, 0, 0.6508], ["Se", "4i", 0.132, 0, 0.5432], ["Se", "4i", 0.1893, 0, 0.1365], ["Se", "4i", 0.4772, 0, 0.1928]], "relaxed_in": "r²SCAN+rVV10", "starting_structure": "a calculated one from the Alexandria database"}, "values": {"mean_charges_e": {"Mn": 1.15, "Ta": 1.73, "Se": -0.77}, "charges_of_unlike_sites_e": {"Se1": -0.86, "Se2": -0.75, "Se3": -0.7}, "mean_basin_volumes_Å3": {"Mn": 10.3, "Ta": 13.5, "Se": 26.7}}, "ground_state": {"method": "r²SCAN+rVV10", "program": "our DFT code", "energy_above_hull_meV_per_atom": 30, "magnetic_order": "ferromagnetic", "kind_of_order_is_decided_in_this_method": false}, "notes_on_the_results": {"notes": ["The remaining notes are on the crystal's structure and ground state.", "The magnetic order is undecided, since the lowest states are too close to rank with confidence."]}, "run_times": {"this_property": ["Our DFT code, r²SCAN+rVV10 single point with Bader charges (9 atoms, 648 k-points, spin-polarised): 76 s on 16 vCPUs (AMD EPYC)."]}}